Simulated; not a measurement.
{"formula": "InSnSe", "space_group": "P-3m1", "property": "band gap", "method": {"name": "HSE06, without phonons or spin–orbit coupling, but for the values that name the coupling", "program": "dft", "known_error": "In our tests HSE06 closed several narrow gaps, of up to 0.3 eV, and an optical one of 0.75 eV. A zero can also be false where the real crystal has a lower symmetry."}, "notes": ["The calculation keeps the crystal's symmetry, so it could miss a gap that needs orbitals or charges to order, or atoms to pair."], "values": {"band_gap_eV": 0.0, "band_gap_with_spin_orbit_eV": 0.0}, "structure": {"cell": {"a": 4.276, "c": 11.943}, "sites": [["In", "2d", "1/3", "2/3", 0.2177], ["Sn", "2d", "1/3", "2/3", 0.4517], ["Se", "2d", "1/3", "2/3", 0.8747]], "relaxed_in": "r²SCAN+rVV10", "starting_structure": "a calculated one from the Alexandria database"}, "ground_state": {"method": "r²SCAN+rVV10", "program": "dft", "energy_above_hull_meV_per_atom": 86, "band_gap_eV": 0.0, "band_gap_with_spin_orbit_eV": 0.0, "magnetic_order": "none"}, "notes_on_the_results": {"notes": ["The valence and conduction bands overlap, by at least 0.11 eV.", "When HSE06 is made self-consistent with spin–orbit coupling, any gap is still under 0.05 eV."]}, "run_times": {"this_property": ["HSE06 single point with band energies (6 atoms, 144 k-points, bands at 5 k-points): 32 s on 16 vCPUs (AMD EPYC).", "HSE06+SOC single point with band energies (6 atoms, 144 k-points, bands at 3 k-points): 2.7 min on 32 vCPUs (AMD EPYC).", "Together these used 94 vCPU-minutes."]}}